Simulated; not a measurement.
{"formula": "La6SeCl8", "space_group": "R-3", "property": "plasma frequency and Fermi velocity", "method": {"name": "r²SCAN+rVV10", "program": "The DFT code and BoltzTraP2 26.3.1", "known_error": "In our tests on 28 metals, its plasma frequencies missed the measured ones by 13% in the median and were mostly too high, most of all in the magnets Fe and FeSn, at 1.7 and 2.6 times the measured."}, "notes": ["BoltzTraP2 interpolated the bands from 892 irreducible k-points. The sums over the Fermi surface are at 300 K, without spin–orbit coupling. The plasma frequency is Drude's, unscreened. All electrons are taken to have one mean free path λ, which isn't calculated. Correlations that make electrons heavier are left out."], "structure": {"cell": {"a": 7.196, "c": 27.819}, "sites": [["La", "18f", 0.0009, 0.3426, 0.9417], ["Se", "3a", 0, 0, 0], ["Cl", "6c", 0, 0, 0.3336], ["Cl", "18f", 0.0013, 0.3259, 0.1183]], "relaxed_in": "r²SCAN+rVV10", "starting_structure": "a calculated one from the Alexandria database"}, "values": {"plasma_frequency_eV": 2.96, "rms_fermi_velocity_1e5_m_per_s": 4.19, "resistivity_times_mean_free_path_1e-16_ohm_m2": 25.4, "lowest_plasma_frequency_eV": 0.28, "highest_plasma_frequency_eV": 3.62, "resistivity_times_mean_free_path_along_best_axis_1e-16_ohm_m2": 17.0, "resistivity_times_mean_free_path_along_worst_axis_1e-16_ohm_m2": null}, "ground_state": {"method": "r²SCAN+rVV10", "program": "dft", "energy_above_hull_meV_per_atom": 62, "magnetic_order": "none"}, "notes_on_the_results": {"notes": ["The plasma frequency is 3.62 eV in the ab plane and 0.28 along c, with a root mean square of 2.96. On their own k-mesh, these sums have 0.53 states per eV and atom at the Fermi level.", "The resistivity times λ is 17.0 × 10⁻¹⁶ Ω m² in the ab plane and 1600 along c, with a harmonic mean of 25.4. A product of over 999 isn't given as a value, since it is only rough, and the k-mesh's noise can make it far too low."]}, "run_times": {"this_property": ["r²SCAN+rVV10 single point with band energies, 7 runs (15 atoms, 128 k-points): from 19 s (bands at 35 k-points) to 2.0 min (bands at 320 k-points) on 16 vCPUs, summing to 6.1 min.", "BoltzTraP2, band interpolation and Boltzmann transport, 4 runs (15 atoms, 9 bands): from 4 s (35 irreducible k-points) to 7 s (892 irreducible k-points) on 4 vCPUs (AMD EPYC), summing to 19 s.", "Together these used 99 vCPU-minutes."]}}